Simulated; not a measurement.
{"formula": "Cs2AgVS4", "space_group": "Fddd", "property": "relaxed structure and ground state", "method": {"name": "LAK", "program": "VASP 6.6.1", "in_general": "The crystal is relaxed with density functional theory in VASP, a plane-wave PAW code, using LAK, a meta-GGA functional, with spin. DFT starts from a learned potential's guess (PET-MAD or PET-OMat) where that lies near the starting structure, and from the starting structure too where the guess goes far. A few collinear magnetic orders are tried wherever a moment survives, and the relaxation keeps the starting symmetry unless such an order lowers it. All this is at 0 K, for perfectly ordered crystals, without zero-point energy, spin–orbit coupling, a Hubbard U or long-range dispersion forces. VASP gives the energies, forces and stresses, and our own optimiser moves the atoms and the cell, with the stress corrected for the finite cutoff."}, "values": {"volume_Å3_per_atom": 32.33, "density_g_per_cm3": 3.55, "formation_energy_eV_per_atom": -1.191, "band_gap_eV": 1.68, "least_direct_gap_eV": 1.88, "magnetic_order": "none"}, "structure": {"origin_choice": 2, "cell": {"a": 5.989, "b": 14.193, "c": 24.345}, "sites": [["Cs", "16g", 0.125, 0.125, 0.4453], ["Ag", "8a", 0.125, 0.125, 0.125], ["V", "8b", 0.125, 0.125, 0.625], ["S", "32h", 0.0746, 0.2832, 0.9277]], "relaxed_in": "LAK", "starting_structure": "a measured one from the Crystallography Open Database", "before_relaxation": {"space_group": "Fddd", "origin_choice": 2, "cell": {"a": 5.846, "b": 13.943, "c": 24.241}, "sites": [["Cs", "16g", 0.125, 0.125, 0.446], ["Ag", "8a", 0.125, 0.125, 0.125], ["V", "8b", 0.125, 0.125, 0.625], ["S", "32h", 0.0788, 0.2821, 0.9278]]}}, "measured": ["Measured at an unlisted temperature: a = 5.846 Å, b = 13.943 Å and c = 24.241 Å (Tillinski et al., Zeitschrift für anorganische und allgemeine Chemie, 1998; COD 1509287). The relaxed volume is 4.7% larger. In the measured cell, the relaxed fractional coordinates put every atom within 0.03 Å of its measured place."], "notes_on_the_results": {"notes": ["Relaxed Cs₂AgVS₄: space group Fddd, 16 atoms in the primitive cell, 32.33 Å³ per atom, 3.55 g/cm³", "Neighbours: Cs has 8 S at 3.53 to 4.01 Å. Ag has 4 S at 2.57 Å and 2 V at 2.99 Å [AgS₄ tetrahedron, angles 91 to 120°]. V has 4 S at 2.18 Å and 2 Ag at 2.99 Å [VS₄ tetrahedron, angles 107 to 114°]. S has 1 V at 2.18 Å, 1 Ag at 2.57 Å (V–S–Ag 78°) and 4 Cs at 3.53 to 4.01 Å.", "Formation energy: −1.191 eV per atom, from bcc Cs (space group Im-3m), fcc Ag (space group Fm-3m), bcc V (space group Im-3m, antiferromagnetic in LAK, unlike the real metal) and orthorhombic S₈ (space group Fddd).", "Magnetism: no moments survive from a start with parallel spins.", "Band gap (LAK): 1.68 eV, indirect, from a point near k = (0.51, 0, 0.05) to Γ. The least direct gap is 1.88 eV, at a point near k = (0.5, 0, 0.05). Here k is in the reciprocal axes of the conventional cell."]}, "run_times": {"this_calculation": ["VASP, LAK single point (16 atoms, 15 k-points, spin-polarised, light settings): 13 min on 4 vCPUs (AMD EPYC).", "VASP, LAK single point (16 atoms, 48 k-points): 4.6 min on 16 vCPUs (AMD EPYC).", "The learned potential PET-OMat, finite-difference Hessian to precondition DFT's relaxation (16 atoms): 10 s on 4 vCPUs (AMD EPYC).", "VASP, LAK relaxation (16 atoms, 15 k-points, 5 steps): 7.1 min on 16 vCPUs (AMD EPYC).", "VASP, LAK single point with band energies (16 atoms, 20 k-points, bands at 135 k-points): 22 min on 16 vCPUs (AMD EPYC).", "Together these used 9.8 vCPU-hours."]}}